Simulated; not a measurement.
{"formula": "BaSrZnWO6", "space_group": "F-43m", "property": "band gap under pressure", "method": {"name": "r²SCAN, from cells of slightly less and more volume with the shape and atoms relaxed, at 0 K", "program": "dft", "known_error": "In our tests of r²SCAN on nine mostly stiff crystals without moments, the gap's dE/d ln V was on average 1.0 eV from the measured one and its dE/dP 7 meV per GPa, though a soft crystal's error per GPa can be many times that."}, "notes": ["The slopes leave out spin–orbit coupling, which can change them.", "The remaining notes are on the crystal's structure and ground state.", "In a wide-gap oxide of Ti, V, Nb, Ta, Mo or W, the gap in r²SCAN is typically 0 to 15% below the measured edge of absorption, by our tests."], "values": {"gap_slope_with_pressure_meV_per_GPa": -14.7, "gap_slope_with_log_volume_eV": 2.17, "least_direct_gap_slope_with_log_volume_eV": -2.07, "hydrostatic_bulk_modulus_GPa": 148}, "structure": {"cell": {"a": 8.039}, "sites": [["Ba", "4a", 0, 0, 0], ["Sr", "4b", 0.5, 0.5, 0.5], ["Zn", "4c", 0.25, 0.25, 0.25], ["W", "4d", 0.75, 0.75, 0.75], ["O", "24g", 0.5111, 0.25, 0.25]], "relaxed_in": "r²SCAN", "starting_structure": "a calculated one from the Materials Project"}, "ground_state": {"method": "r²SCAN", "program": "dft", "energy_above_hull_meV_per_atom": 13, "band_gap_eV": 3.38, "band_gap_with_spin_orbit_eV": 3.28, "magnetic_order": "none"}, "notes_on_the_results": {"notes": ["With 2% less and more volume (steps of 0.02 in ln V), and the shape and atoms relaxed, the pressure changes by +3.10 and −2.81 GPa, which is a bulk modulus of 148 GPa.", "The r²SCAN gap changes by −46 meV when squeezed and by +41 meV when stretched, so dE/d ln V is 2.17 eV and dE/dP is −14.7 meV per GPa.", "The least direct gap changes by +42 meV when squeezed and by −41 meV when stretched, so its dE/d ln V is −2.07 eV and its dE/dP is 14.0 meV per GPa."]}, "run_times": {"this_property": ["r²SCAN relaxation in a fixed cell, 3 runs (10 atoms, 7×7×7 k-mesh): from 14 s (1 step) to 22 s (3 steps) on 4 vCPUs (AMD EPYC), summing to 57 s.", "r²SCAN single point with band energies, 3 runs (10 atoms, 4×4×4 k-mesh, bands at 24 k-points): 9 s each on 4 vCPUs (Intel Xeon), summing to 27 s.", "Together these used 5.6 vCPU-minutes."]}}